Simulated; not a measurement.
{"formula": "Sr4Pd3Si", "space_group": "Pmm2", "property": "optical response and colour of a metal", "method": {"name": "r²SCAN", "program": "dft", "known_error": "In our tests on 21 metals, its reflectance near 633 nm missed the measured one by 4 percentage points in the median, but by 19 to 28 in copper, TiN and AuAl₂, and in an earlier test by 38 in VN."}, "notes": ["The spectrum is that of independent particles, without local fields or spin–orbit coupling. The free electrons' damping isn't calculated, but taken as 0.1 eV. The transitions between bands are smeared by 0.1 eV, and their lifetimes, which would smooth peaks and dips, are left out.", "A reflectance is a flat surface's at normal incidence, and the colour is that of its mirror reflection in daylight. They and ε are means over polarisations. The film is free-standing and has that mean ε, and the sunlight is AM1.5G. The sphere is far smaller than the wavelength, and a value for a range is a mean over photon energy. The dip is the lowest clear local minimum from 390 to 750 nm, and its place is only rough.", "The lowest plasmon is taken as the first energy at which ε₁ rises through zero with an ε₂ under 2, or under 5 if that zero is sharp. The strongest peak of energy loss can lie far higher."], "structure": {"cell": {"a": 4.417, "b": 4.512, "c": 11.357}, "sites": [["Sr", "1a", 0, 0, 0], ["Sr", "1b", 0, 0.5, 0.49], ["Sr", "1c", 0.5, 0, 0.7103], ["Sr", "1d", 0.5, 0.5, 0.218], ["Pd", "1a", 0, 0, 0.2834], ["Pd", "1b", 0, 0.5, 0.8145], ["Pd", "1c", 0.5, 0, 0.4281], ["Si", "1d", 0.5, 0.5, 0.9021]], "relaxed_in": "r²SCAN", "starting_structure": "a calculated one from the Alexandria database"}, "values": {"unscreened_plasma_energy_of_free_electrons_eV": 2.84, "least_unscreened_plasma_energy_over_polarisations_eV": 1.43, "polarisation_of_plasmon_and_onset": "along a", "lowest_plasmon_eV": 6.83, "interband_onset_eV": null, "reflectance_percent": {"450 nm": 38, "550 nm": 49, "633 nm": 48, "650 nm": 48}, "permittivity_at_633_nm": {"ε1": 1.1, "ε2": 12}, "dip_in_reflectance": {"wavelength_nm": 440, "reflectance_percent": 37}, "interband_ε2": {"0.5 eV": 30, "0.75 eV": 24, "1 eV": 22, "1.25 eV": 16, "1.5 eV": 14, "2 eV": 12, "3 eV": 8.5, "5 eV": 3.7}, "colour_CIELAB": {"L*": 75, "a*": -4, "b*": 10, "C*": 11}, "sunlight_absorbed_by_an_opaque_piece_percent": 50, "daylight_through_a_10_nm_film_percent": 38, "width_of_hyperbolic_range_eV": 0.0, "absorption_of_a_small_sphere_in_water_um2_per_um3": {"400 to 700 nm": 25, "700 to 1350 nm": 7.7}, "mean_interband_ε2_from_800_to_2500_nm": 21}, "ground_state": {"method": "r²SCAN", "program": "dft", "energy_above_hull_meV_per_atom": 56, "magnetic_order": "none"}, "notes_on_the_results": {"notes": ["The free electrons' plasma energy is 2.84 eV (4.0 along a, 2.5 along b and 1.4 along c). The plasmon is given for light polarised along a, where the crystal conducts best. With the transitions between bands, the lowest plasmon lies at 6.83 eV, where that polarisation's ε₁ rises through zero and ε₂, with the free electrons' part, is 1.5. By axis, the lowest plasmons are: 6.83 eV along a, none under 8 eV (a zero at 1.39 eV is too damped) along b and 7.05 eV (a zero at 0.26 eV is too damped) along c.", "Up to 8 eV, the mean ε₂ of the transitions between bands has a local peak of 9.0 at 3.2 eV. For light polarised along a, the ε₂ of the transitions between bands is already over 1 at 0.3 eV, the lowest energy that is looked at, so no onset is given. A clear window, in which it stays under 1 just above the plasmon, is looked for only where the plasmon lies under 5 eV.", "At 633 nm, by axis, ε is −8.1 + 9.8i along a, 5.8 + 9.7i along b and 5.5 + 16i along c. Depending on the polarisation, it reflects 64% along a, 36% along b and 46% along c, a contrast of 28 points.", "The absorption of a small sphere of it in water has no strong, clear peak between 0.5 and 5 eV, but rises to 100 μm² per μm³ by 5 eV. The sphere's plasmon needs ε₁ near −3.5 and a small ε₂.", "From 0.3 eV, the lowest energy that is looked at, to 3.26 eV, ε₁ is negative for one polarisation and positive for another, and that is the widest of several such stretches. But to count as hyperbolic it has to be larger in size than ε₂ in both, and no such range is 0.05 eV wide. Within that stretch it comes nearest at 0.44 eV, where ε is −71 + 69i along a, −18 + 24i along b and 21 + 20i along c."]}, "run_times": {"this_property": ["r²SCAN single point with independent-particle optics (8 atoms, 288 k-points, 144-point k-mesh for the optics, 147 bands, k·p interpolation between the k-points): 2.1 min on 4 vCPUs (Intel Xeon)."]}}